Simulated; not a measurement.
{"formula": "Ca2MgSi2O7", "space_group": "P-42_1m", "property": "the elastic constants, and the bulk, shear and Young's moduli, in a hybrid", "method": {"name": "small strains in a hybrid, starting from the crystal as relaxed in PBE0", "program": "dft", "run_in": "PBE0", "as_run": ["The DFT code strained the relaxed crystal in PBE0. Its stresses are corrected for a coarse k-mesh by runs of r²SCAN."], "in_general": "The crystal is strained slightly along each independent direction, in the hybrid that relaxed it and its own magnetic order. Each cell's atoms are relaxed on a coarse k-mesh, and r²SCAN's change of stress on a fine one corrects for that, except in a magnetic or correlated insulator, or where a strain nearly closes r²SCAN's gap. The moduli are Hill's means at 0 K. The DFT code relaxes the crystal and each strained cell's atoms, and gives the stresses. Our own scripts combine them and fit the constants."}, "notes": ["The DFT code strained the relaxed crystal in PBE0. Its stresses are corrected for a coarse k-mesh by runs of r²SCAN."], "values": {"bulk_modulus_in_GPa": 94, "shear_modulus_in_GPa": 37, "Young's_modulus_in_GPa": 97}, "structure": {"cell": {"a": 7.833, "c": 5.002}, "sites": [["Ca", "4e", 0.1689, 0.6689, 0.4956], ["Mg", "2a", 0, 0, 0], ["Si", "4e", 0.3594, 0.8594, 0.0685], ["O", "2c", 0, 0.5, 0.8148], ["O", "4e", 0.3581, 0.8581, 0.749], ["O", "8f", 0.0821, 0.1851, 0.7828]], "relaxed_in": "PBE0", "starting_structure": "a calculated one from the Materials Project"}, "notes_on_the_results": {"notes": ["Elastic constants in GPa (atoms relaxed under strains of about 1%, x along a and y in the plane of a and b): C₁₁ = 152, C₁₂ = 90.9, C₁₃ = 50.8, C₃₃ = 157, C₄₄ = 23.7, C₆₆ = 63.8.", "A polycrystal, by Hill's mean: bulk modulus 93.6 GPa, shear modulus 36.7 GPa, Young's modulus 97.4 GPa, Poisson's ratio 0.33.", "Held at PBE0's lattice and not its own, and with its atoms relaxed, r²SCAN gives a bulk modulus of 94.1 GPa and a shear modulus of 39.2 GPa."]}, "run_times": {"this_calculation": ["r²SCAN relaxation in a fixed cell for the elastic constants, 5 runs (24 atoms, 72 k-points): from 32 s (6 steps) to 52 s (8 steps) on 16 vCPUs (AMD EPYC), summing to 3.4 min.", "PBE0 relaxation in a fixed cell for the elastic constants, 4 runs (24 atoms, 12 k-points): from 2.4 min (6 steps) to 3.0 min (5 steps) on 16 vCPUs (AMD EPYC), summing to 11 min.", "r²SCAN single point for the elastic constants, 8 runs (24 atoms): from 9 s (12 k-points) to 38 s (72 k-points) on 4 vCPUs (Intel Xeon), summing to 2.8 min.", "Together these used 3.9 vCPU-hours."]}}